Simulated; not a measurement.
{"formula": "KLi2BO3", "space_group": "Pnma", "property": "surface energy and band edges", "of": {"face": "(0 1 1)", "termination": "Li, with K at 0.32 Å beneath it as cut"}, "method": {"name": "r²SCAN on a slab, with HSE06 for the band edges that are marked so", "program": "dft", "known_error": "In our tests on ten faces, ionisation energies were on average 0.4 eV off in HSE06 and 0.8 in r²SCAN, and up to 1.1 and 1.7 too low (MgO), and seven faces' affinities 0.3 and 0.4 eV off on average, and up to 0.9 and 1.2; the surface energy is untested."}, "notes": ["The cut breaks 16.7 K–O (2.62 to 3.19 Å) and 11.1 Li–O (1.97 to 2.04 Å) bonds per nm², for the two new faces together.", "The slab is bare and stoichiometric. A learned potential (PET-OMat) chose its cut and starting positions, from which r²SCAN relaxed it, with its middle held. A reconstruction may have been missed.", "The remaining notes are on the crystal's structure and ground state.", "The gap in r²SCAN is typically 20 to 30% too narrow, by our tests."], "values": {"surface_energy_J_per_m2": 0.51, "ionisation_energy_eV": 4.17, "electron_affinity_eV": -0.75, "ionisation_energy_hse06_eV": 5.0, "electron_affinity_hse06_eV": -0.97, "tensile_surface_stress_averaged_over_directions_N_per_m": 0.0, "outer_atoms_move_out_from_slab_middle_A": {"Li": -0.47}}, "structure": {"cell": {"a": 7.924, "b": 6.382, "c": 6.433}, "sites": [["K", "4c", 0.0061, 0.25, 0.1042], ["Li", "8d", 0.1402, 0.0398, 0.5344], ["B", "4c", 0.3454, 0.25, 0.8292], ["O", "4c", 0.4621, 0.25, 0.9924], ["O", "8d", 0.2111, 0.5597, 0.2571]], "relaxed_in": "r²SCAN", "starting_structure": "a measured one from the Crystallography Open Database", "slab": {"atoms": 140, "thickness_A": 22.7, "surface_cell": {"a": 7.92, "b": 9.06, "gamma": 90.0}}}, "ground_state": {"method": "r²SCAN", "program": "dft", "energy_above_hull_meV_per_atom": 0, "magnetic_order": "none"}, "notes_on_the_results": {"notes": ["The slab's lowest empty level lies 1.1 eV below the crystal's conduction band. It isn't counted as a state of the face, since it is bound by under 0.7 eV, if at all, and so probably spreads into the vacuum.", "Another cut of this face gives 0.49 J/m²."]}, "run_times": {"this_property": ["The learned potential PET-OMat, first guess at the structure, which DFT may not use (28 atoms): 21 s on 4 vCPUs (AMD EPYC).", "The learned potential PET-OMat, screening and relaxations of candidate slabs, 4 runs: from 3.2 min (at most 128 atoms, 1 face) to 18 min (at most 128 atoms, 12 faces) on 16 vCPUs (AMD EPYC), summing to 31 min.", "r²SCAN relaxation in a fixed cell, 10 runs (cell with vacuum): from 18 s (84 atoms, 9 k-points, 4 steps) to 61 s (140 atoms, 6 k-points, 6 steps) on 16 vCPUs (AMD EPYC), summing to 5.0 min.", "r²SCAN single point, 12 runs (cell with vacuum): from 16 s (84 atoms, 4 k-points) to 60 s (84 atoms, 16 k-points) on 16 vCPUs (AMD EPYC), summing to 5.4 min.", "r²SCAN single point, 6 runs: from 11 s (28 atoms, 54 k-points) to 30 s (56 atoms, 4 k-points, cell with vacuum) on 4 vCPUs (AMD EPYC), summing to 2.2 min.", "r²SCAN single point with band energies, 5 runs (cell with vacuum): from 39 s (84 atoms, 16 k-points, bands at 16 k-points) to 79 s (140 atoms, 9 k-points, bands at 14 k-points) on 16 vCPUs (AMD EPYC), summing to 4.5 min.", "r²SCAN single point with band energies, 2 runs (28 atoms, bands at 1 k-point): 9 s (3×3×3 k-mesh) and 10 s (24 k-points) on 4 vCPUs (AMD EPYC).", "HSE06 single point, 6 runs: from 13 s (28 atoms, 3×3×3 k-mesh) to 73 s (84 atoms, 4 k-points, cell with vacuum) on 16 vCPUs (AMD EPYC), summing to 3.9 min.", "Together these used 13 vCPU-hours.", "These runs were for 5 cuts of its faces together."]}}